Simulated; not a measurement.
{"formula": "SmCoGa2", "space_group": "Cmmm", "property": "Bader charges", "method": {"name": "r²SCAN, with Bader's analysis of the density", "program": "our DFT code", "known_error": "In our tests on ten compounds of lanthanides with 4f in the core, our DFT code's charge on the lanthanide was 0.03 to 0.08 e higher than VASP's, and no other element's differed by more."}, "notes": ["Sites are numbered by element in the order of the structure's list, and are given only where an element's atoms differ by 0.05 e or more.", "A Bader charge is not an oxidation state: in a salt it's usually smaller, and in an alloy it also counts how the atoms share the space.", "Our own script averages the atoms' charges, and gives any maximum of the density on a bond between two like atoms of a non-metal or metalloid to those atoms.", "Electrons between the atoms, as in an electride, count as an atom's unless the density has a maximum there.", "The remaining notes are on the crystal's structure and ground state.", "Sm is calculated as trivalent, with its 4f electrons held in the core, so their moment and levels are left out. Its PAW file is pslibrary's, regenerated with an added f projector that was set by agreement with VASP.", "r²SCAN puts the magnetic metals Cr, Fe and Co too low in energy beside many of their compounds, so one that has been made can seem unstable, most of all where that element is among its competing phases.", "r²SCAN can give a metal moments that are too large, or that the real one lacks, and can choose the wrong order."], "caution": "The crystal's structure or ground state is in some doubt; see the notes after the results.", "values": {"mean_charges_e": {"Sm": 1.54, "Co": -0.6, "Ga": -0.47}, "charges_of_unlike_sites_e": {"Ga1": -0.17, "Ga2": -0.18, "Ga3": -0.76}, "mean_basin_volumes_Å3": {"Sm": 19.2, "Co": 15.8, "Ga": 19.6}}, "structure": {"cell": {"a": 4.115, "b": 17.623, "c": 4.092}, "sites": [["Sm", "4i", 0, 0.3557, 0], ["Co", "4j", 0, 0.0723, 0.5], ["Ga", "2a", 0, 0, 0], ["Ga", "2c", 0.5, 0, 0.5], ["Ga", "4j", 0, 0.2083, 0.5]], "relaxed_in": "r²SCAN", "starting_structure": "a calculated one from the Materials Project"}, "ground_state": {"method": "r²SCAN", "program": "our DFT code", "energy_above_hull_meV_per_atom": 67, "magnetic_order_without_4f_moments": "antiferromagnetic"}, "notes_on_the_results": {"notes": ["The remaining notes are on the crystal's structure and ground state.", "In its magnetic order, a distortion strains the crystal by up to 0.2% and shifts atoms by up to 0.01 Å, which is averaged out in the structure that is given."]}, "run_times": {"this_property": ["Our DFT code, r²SCAN single point with Bader charges (16 atoms, 288 k-points, spin-polarised): 93 s on 16 vCPUs (AMD EPYC)."]}}